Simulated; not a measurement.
{"formula": "HgNiF6", "space_group": "R-3", "property": "relaxed structure and formation energy", "method": {"name": "r²SCAN+U (U = 2.4 eV on Ni)", "program": "dft", "known_error": "On oxides and halides with a U in our tests, it missed measured formation enthalpies by 0.03 eV per atom and volumes by 1% on average. Its competing phases and elements may have used any of our builds. Put on one zero, their energies agreed within 0.13 meV per atom in nine of ten, but about one magnetic run in fifty ended in another state."}, "notes": ["A learned potential took the relaxation's first steps, and DFT finished it. No distortion of lower symmetry was looked for, except any that an order of spins or orbitals brings, so the crystal may be unstable against one.", "The values with spin–orbit coupling rest on a further run, with no atom moved. All the others leave it out.", "The hull is built from a list of measured and predicted phases of these elements, in the same method. Most of those were relaxed by a learned potential and then loosely by DFT, which in a few left the potential's cell as it was.", "The energies of the metals with a U, and of O₂, F₂ and Cl₂, each have a shift that is fitted to measured formation enthalpies.", "In our tests on fluorides of Cr and Co, the method favoured the metal's higher valence by about 0.2 eV per metal atom, which bears on the energy above the hull.", "The formation energy is relative to solid Hg, Ni's fitted energy and F₂'s fitted energy.", "Our list of phases has no other structure of this formula, so none was compared.", "In a compound of low-spin Fe, Co or Ni without moments, the gap in r²SCAN+U can be too wide as well as too narrow."], "structure": {"cell": {"a": 4.999, "c": 13.951}, "sites": [["Hg", "3a", 0, 0, 0], ["Ni", "3b", 0, 0, 0.5], ["F", "18f", 0.0302, 0.3042, 0.4262]], "relaxed_in": "r²SCAN+U (U = 2.4 eV on Ni)", "before_relaxation": {"source": "a calculated one, made by putting other elements into a structure from the Materials Project or the Crystallography Open Database and relaxing it with the learned potential PET-OMat", "space_group": "R-3", "cell": {"a": 5.183, "c": 13.955}, "sites": [["Hg", "3a", 0, 0, 0], ["Ni", "3b", 0, 0, 0.5], ["F", "18f", 0.017, 0.2934, 0.4257]]}}, "values": {"formation_energy_eV_per_atom": -1.607, "energy_above_hull_meV_per_atom": 0, "band_gap_eV": 1.94, "gap_is_direct": true, "least_direct_gap_eV": 1.94, "density_g_per_cm3": 6.16, "volume_Å3_per_atom": 12.58, "magnetic_order": "none", "formation_energy_with_spin_orbit_eV_per_atom": -1.601, "band_gap_with_spin_orbit_eV": 1.87, "least_direct_gap_with_spin_orbit_eV": 1.87, "dimensions_of_bonding": 3, "is_polar": false, "nearest_neighbours_Å": {"Ni–F": 1.78, "Hg–F": 2.29}, "neighbours": {"Hg": "6 F at 2.29 Å [HgF₆ octahedron]", "Ni": "6 F at 1.78 Å [NiF₆ octahedron]", "F": "1 Ni at 1.78 Å and 1 Hg at 2.29 Å (Ni–F–Hg 131°)"}, "shortest_distances_of_other_pairs_Å": {"Hg–Ni": 3.71}, "lowest_mixture_of_other_formulas": [{"formula": "NiF3", "space_group": "R-3", "share_of_atoms": 0.5, "formation_energy_eV_per_atom": -1.849, "structure_is_from": "the Materials Project"}, {"formula": "HgF4", "space_group": "P2_1/c", "share_of_atoms": 0.312, "formation_energy_eV_per_atom": -1.084, "structure_is_from": "our own calculations"}, {"formula": "HgF2", "space_group": "Fm-3m", "share_of_atoms": 0.188, "formation_energy_eV_per_atom": -1.628, "structure_is_from": "the Materials Project"}], "energy_above_that_mixture_meV_per_atom": -39}, "notes_on_the_results": {"notes": ["Through its 6 F, Hg shares corners with 6 Ni. Through its 6 F, Ni shares corners with 6 Hg.", "The relaxed crystal is itself among the listed phases, one built by analogy with a form of ZnNiF₆.", "No moments survive from a start with parallel spins.", "Occupations of the d shells' natural orbitals, out of 1 for each spin, with U = 2.4 eV on Ni: Ni, 1.00 × 3, 0.47 × 2 in both spins.", "The band gap is direct, at the zone-boundary point k = (0, 0.5, 1). Here k is in the reciprocal axes of the conventional cell."]}, "run_times": {"relaxation_and_ground_state": ["r²SCAN+U single point, 8 runs (8 atoms): from 5 s (4×4×4 k-mesh) to 62 s (98 k-points, spin-polarised) on 4 vCPUs, summing to 2.6 min.", "r²SCAN+U relaxation (8 atoms, 98 k-points, 7 steps): 7 s on 4 vCPUs (AMD EPYC 9R45).", "r²SCAN+U search for the lowest filling of the orbitals (8 atoms, 25 k-points, spin-polarised, light settings): 33 s on 4 vCPUs (Intel Xeon 6975P-C).", "r²SCAN+U single point with band energies, 3 runs (8 atoms, 432 k-points): from 9 s (bands at 30 k-points) to 14 s (bands at 138 k-points) on 4 vCPUs (Intel Xeon), summing to 36 s.", "r²SCAN+U+SOC single point with band energies (8 atoms, 4×4×4 k-mesh, bands at 8 k-points): 13 s on 4 vCPUs (Intel Xeon Platinum 8175M).", "Together these used 17 vCPU-minutes."]}}